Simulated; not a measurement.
{"formula": "NaAgSn2Br6", "space_group": "R3", "property": "Mössbauer parameters", "of": {"nucleus": "119Sn"}, "method": {"name": "r²SCAN+rVV10", "program": "dft", "known_error": "In our tests its isomer shifts missed 27 measured ones by 0.12 mm/s on average, and its splittings were typically a quarter off, and too large for tin(II)."}, "notes": ["The parameters are for atoms at rest. Velocities are for the γ ray of 23.87 keV. The splitting has the sign of eQVzz, for the excited level's tabulated quadrupole moment Q of −132 mb (Stone, IAEA, INDC(NDS)-0833, 2021). A site's number counts its element's sites in the structure's order.", "The isomer shift is against CaSnO₃ or SnO₂, from the density at the nucleus by a straight line that is fitted to the measured shifts of 27 sites. How well it ranks similar crystals hasn't been tested.", "Spin–orbit coupling is left out, which can move the gradients at and beside Sn. In our tests it moved some heavy elements' by next to nothing, and Bi's in Bi₂Se₃ by over half.", "The remaining notes are on the crystal's structure and ground state.", "r²SCAN+rVV10 puts Cu's and Ag's filled d levels too high, so such a compound's gap is typically 1 to 2 eV too narrow, and can close.", "With spin–orbit coupling a gap in r²SCAN+rVV10 is usually too narrow, so it needn't be nearer the real one than the gap without."], "values": {"sites": {"Sn1": {"isomer_shift_mm_per_s": 4.08, "quadrupole_splitting_mm_per_s": 0.3, "Vzz_1e21_V_per_m2": -3.62, "asymmetry": 0, "Vzz_axis": "along c"}, "Sn2": {"isomer_shift_mm_per_s": 4.04, "quadrupole_splitting_mm_per_s": 0.35, "Vzz_1e21_V_per_m2": -4.17, "asymmetry": 0, "Vzz_axis": "along c"}}, "mean_isomer_shift_mm_per_s": 4.06}, "structure": {"cell": {"a": 7.486, "c": 19.587}, "sites": [["Na", "3a", 0, 0, 0], ["Ag", "3a", 0, 0, 0.4956], ["Sn", "3a", 0, 0, 0.1919], ["Sn", "3a", 0, 0, 0.6894], ["Br", "9b", 0.0238, 0.7175, 0.5987], ["Br", "9b", 0.0262, 0.3106, 0.1008]], "relaxed_in": "r²SCAN+rVV10", "starting_structure": "a calculated one from the Alexandria database"}, "ground_state": {"method": "r²SCAN+rVV10", "program": "dft", "energy_above_hull_meV_per_atom": 39, "magnetic_order": "none"}, "notes_on_the_results": {"notes": ["By Löwdin's projections, Sn1's valence shell holds 1.94 s and 1.46 p electrons, of which the p orbital along the axis of Vzz holds 0.51 electrons, and the two across it 0.47 each on average; Sn2's valence shell holds 1.93 s and 1.47 p electrons, of which the p orbital along the axis of Vzz holds 0.52 electrons, and the two across it 0.47 each on average. These counts move charge from anions to cations, so they compare only between sites with like neighbours, and to about 0.03 electron. In our tests an imbalance of under 0.2 electron followed the gradient poorly. In a few test crystals an s electron was worth about +3.6 mm/s of shift, and a p electron −0.4."]}, "run_times": {"this_property": ["r²SCAN+rVV10 single point with electric field gradients (10 atoms, 5×5×5 k-mesh): 31 s on 4 vCPUs (AMD EPYC).", "r²SCAN+rVV10 single point (10 atoms, 5×5×5 k-mesh): 33 s on 4 vCPUs (Intel Xeon).", "Together these used 4.3 vCPU-minutes."]}}